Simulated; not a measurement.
{"formula": "Sr2Sb2O2S3", "space_group": "C2/m", "property": "relaxed structure and formation energy", "method": {"name": "r²SCAN", "program": "dft", "known_error": "On compounds other than oxides and halides in our tests, it missed measured formation enthalpies by 0.06 eV per atom and volumes by 1.6% on average. Its competing phases and elements may have used any of our builds. Put on one zero, their energies agreed within 0.13 meV per atom in nine of ten, but about one magnetic run in fifty ended in another state."}, "notes": ["The values with spin–orbit coupling rest on a further run, with no atom moved. All the others leave it out.", "The hull is built from a list of measured and predicted phases of these elements, in the same method. Most of those were relaxed by a learned potential and then loosely by DFT, which in a few left the potential's cell as it was.", "A label such as S1 counts that element's sites, in the structure's order.", "Our list of phases has no other structure of this formula, so none was compared.", "The gap in r²SCAN is typically 20 to 30% too narrow, by our tests."], "caution": "Some of these results are doubtful; see the notes after them.", "values": {"formation_energy_eV_per_atom": -1.706, "energy_above_hull_meV_per_atom": 5, "cohesive_energy_eV_per_atom": 4.29, "band_gap_eV": 1.34, "gap_is_direct": false, "least_direct_gap_eV": 1.44, "density_g_per_cm3": 4.58, "volume_Å3_per_atom": 22.01, "magnetic_order": "none", "formation_energy_with_spin_orbit_eV_per_atom": -1.699, "band_gap_with_spin_orbit_eV": 1.29, "least_direct_gap_with_spin_orbit_eV": 1.39, "dimensions_of_bonding": 3, "is_polar": false, "nearest_neighbours_Å": {"Sb–O": 1.95, "Sr–O": 2.45, "Sb–S": 2.71}, "neighbours": {"Sr": "3 O (2 at 2.45 and 1 at 2.55 Å) and 5 S (1 at 3.15, 2 at 3.23 and 2 at 3.33 Å)", "Sb": "1 O at 1.95 Å and 4 S (2 at 2.71 and 2 at 2.84 Å)", "O": "1 Sb at 1.95 Å and 3 Sr (2 at 2.45 and 1 at 2.55 Å)", "S1": "4 Sb at 2.84 Å and 2 Sr at 3.15 Å", "S2": "2 Sb at 2.71 Å (92° apart) and 4 Sr (2 at 3.23 and 2 at 3.33 Å)"}, "shortest_distances_of_other_pairs_Å": {"Sr–Sb": 3.67, "Sr–Sr": 3.89, "Sb–Sb": 3.9}, "lowest_mixture_of_other_formulas": [{"formula": "Sr2Sb2S5", "space_group": "P2_1/c", "share_of_atoms": 0.5, "formation_energy_eV_per_atom": -1.305, "structure_is_by_analogy": true}, {"formula": "SrSb2O4", "space_group": "C2/m", "share_of_atoms": 0.389, "formation_energy_eV_per_atom": -2.017, "structure_is_by_analogy": true}, {"formula": "SrS", "space_group": "Fm-3m", "share_of_atoms": 0.111, "formation_energy_eV_per_atom": -2.464, "structure_is_from": "the Materials Project"}], "energy_above_that_mixture_meV_per_atom": 5}, "measured": ["Measured on Sr2Sb2S3O2 (P21/c): band gap 2.44 eV (powder, diffuse reflectance)."], "structure": {"cell": {"a": 13.006, "b": 3.904, "c": 9.479, "beta": 124.6}, "sites": [["Sr", "4i", 0.0933, 0, 0.3881], ["Sb", "4i", 0.3079, 0, 0.8576], ["O", "4i", 0.3151, 0, 0.6581], ["S", "2a", 0, 0, 0], ["S", "4i", 0.3661, 0, 0.2988]], "relaxed_in": "r²SCAN", "before_relaxation": {"source": "a calculated one, made by putting other elements into a structure from the Materials Project or the Crystallography Open Database and relaxing it with the learned potential PET-OMat", "space_group": "C2/m", "cell": {"a": 13.161, "b": 3.926, "c": 9.591, "beta": 125.13}, "sites": [["Sr", "4i", 0.0936, 0, 0.3867], ["Sb", "4i", 0.3081, 0, 0.8581], ["O", "4i", 0.3141, 0, 0.6567], ["S", "2a", 0, 0, 0], ["S", "4i", 0.3663, 0, 0.2954]]}}, "notes_on_the_results": {"notes": ["A learned potential took the relaxation's first steps, and DFT finished it. Its relaxation looked for no distortion of lower symmetry, except any that an order of spins or orbitals brings. A separate calculation of its harmonic phonons, in the same method, gave an imaginary mode. That may mean that the crystal would distort at 0 K. These values are for the structure as given.", "Through its 3 O and 5 S, Sr shares faces with 3 Sr and 1 Sb, edges with 4 Sr and 3 Sb, and corners with 1 Sr and 6 Sb. Through its 1 O and 4 S, Sb shares a face with 1 Sr, edges with 3 Sr and 3 Sb, and corners with 6 Sr and 2 Sb (Sb–S–Sb 180°).", "The formation energy is relative to fcc Sr (ferromagnetic in r²SCAN, unlike the real metal; the moments lower that metal by about 8 meV per Sr atom), rhombohedral Sb, O₂ molecules and orthorhombic S₈.", "No moments survive from a start with parallel spins.", "The band gap is indirect, from the zone-boundary point k = (1, 0, 0) to Γ. The least direct gap lies at the zone-boundary point k = (1, 0, 0). Here k is in the reciprocal axes of the conventional cell."]}, "run_times": {"relaxation_and_ground_state": ["The learned potential PET-MAD, first guess at the structure, which DFT may not use (9 atoms): 17 s on 4 vCPUs (AMD EPYC).", "r²SCAN single point, 3 runs (9 atoms): from 7 s (36 k-points) to 18 s (200 k-points) on 4 vCPUs (AMD EPYC), summing to 39 s.", "r²SCAN relaxation (9 atoms, 48 k-points, 5 steps): 17 s on 4 vCPUs (AMD EPYC).", "r²SCAN single point with band energies, 2 runs (9 atoms, 48 k-points): 11 s (bands at 10 k-points) and 23 s (bands at 105 k-points) on 4 vCPUs (AMD EPYC).", "r²SCAN+SOC single point with band energies (9 atoms, 36 k-points, bands at 11 k-points): 9 s on 16 vCPUs (AMD EPYC).", "Together these used 9.5 vCPU-minutes."]}}